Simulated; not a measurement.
{"formula": "Sc2V4O9", "space_group": "P2/c", "property": "band gap", "method": {"name": "HSE06, without phonons or spin–orbit coupling", "program": "dft", "known_error": "In our tests on seven magnetic oxides of Ti or V, HSE06's gap was 0.9 to 2.2 eV wider than the measured one."}, "notes": ["Whether the gap is direct is judged in the zone of the magnetic cell, which is twice as large as the crystal's primitive cell and folds its bands.", "HSE06 can hold up moments and open a false gap in a compound that is really a metal, as many with one d electron or a mixed valence are.", "The remaining notes are on the crystal's structure and ground state.", "r²SCAN+U can choose the wrong magnetic order, or give one to a crystal that really has none.", "With a U, an order of the d orbitals can distort a crystal far more than it really does."], "values": {"band_gap_eV": 2.37, "gap_type": "direct", "least_direct_gap_eV": 2.37, "sizes_of_the_largest_moments_within_atomic_spheres_μB": {"V": 1.52}}, "structure": {"cell": {"a": 8.897, "b": 5.155, "c": 16.529, "beta": 122.29}, "sites": [["Sc", "4g", 0.1063, 0.2486, 0.3553], ["Sc", "4g", 0.3924, 0.2433, 0.6449], ["V", "4g", 0.0667, 0.2545, 0.9857], ["V", "4g", 0.2337, 0.2461, 0.8147], ["V", "4g", 0.2696, 0.2568, 0.1856], ["V", "4g", 0.4326, 0.2577, 0.0156], ["O", "2e", 0, 0.9419, 0.25], ["O", "2f", 0.5, 0.435, 0.25], ["O", "4g", 0.022, 0.1009, 0.0824], ["O", "4g", 0.154, 0.407, 0.2496], ["O", "4g", 0.1589, 0.4402, 0.5832], ["O", "4g", 0.1862, 0.3856, 0.9193], ["O", "4g", 0.3137, 0.1106, 0.0835], ["O", "4g", 0.3431, 0.0496, 0.4197], ["O", "4g", 0.3452, 0.0936, 0.7521], ["O", "4g", 0.4835, 0.4138, 0.9164]], "relaxed_in": "r²SCAN+U (U = 1 eV on V)", "starting_structure": "a calculated one from the Alexandria database"}, "ground_state": {"method": "r²SCAN+U", "program": "dft", "energy_above_hull_meV_per_atom": 36, "band_gap_eV": 1.04, "magnetic_order": "antiferromagnetic"}, "notes_on_the_results": {"notes": ["The remaining notes are on the crystal's structure and ground state.", "The crystal's relaxation began in space group P-3c1 with 30 atoms in the primitive cell, and didn't keep that symmetry.", "Against the structure on which the magnetic orders were first compared, the lowest one's relaxation shifts atoms by up to 0.07 Å."]}, "run_times": {"this_property": ["HSE06 single point with band energies (120 atoms, 4 k-points, bands at 1 k-point, spin-polarised): 8.8 min on 32 vCPUs (Intel Xeon)."]}}